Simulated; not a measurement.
{"formula": "HfTi3O8", "space_group": "P-1", "property": "effective masses", "method": {"name": "r²SCAN without spin–orbit coupling or phonons, as the bare bands' conductivity masses, averaged over each edge's carriers at 300 K", "program": "The DFT code and BoltzTraP2 26.3.1"}, "notes": ["A carrier's mass is the harmonic mean over directions.", "The distance to the next band is the least at one k-point, among the states within 0.1 eV of the edge.", "Coordinates of k are in the reciprocal axes of the conventional cell.", "The remaining notes are on the crystal's structure and ground state.", "The gap in r²SCAN is typically 20 to 30% too narrow, by our tests."], "caution": "Some of these results are doubtful; see the notes after them.", "values": {"electron_mass_mₑ": 8.4, "electron_masses_by_direction_mₑ": {"at 32° from a": 4.7, "at 32° from the normal to the ac plane": 11, "at 8° from c": 19}, "electron_density_of_states_mass_mₑ": 9.5, "effective_density_of_conduction_states_at_300_K_per_cm3": 7.3e+20, "conduction_bottom_at": "zone-boundary point k = (0.5, −0.5, 0)", "distance_to_the_next_conduction_band_eV": 0.0, "hole_mass_mₑ": 1.9, "hole_masses_by_direction_mₑ": {"at 15° from the normal to the bc plane": 1.1, "at 15° from b": 2.4, "along c": 4.2}, "hole_density_of_states_mass_mₑ": 3.2, "effective_density_of_valence_states_at_300_K_per_cm3": 1.5e+20, "valence_top_at": "Γ", "distance_to_the_next_valence_band_eV": 0.01}, "structure": {"cell": {"a": 4.891, "b": 5.16, "c": 9.853, "alpha": 91.16, "beta": 90.99, "gamma": 99.23}, "sites": [["Hf", "2i", 0.2148, 0.2923, 0.228], ["Ti", "2i", 0.2172, 0.2761, 0.7245], ["Ti", "2i", 0.2349, 0.7904, 0.5234], ["Ti", "2i", 0.2372, 0.7901, 0.0265], ["O", "2i", 0.0377, 0.0412, 0.3764], ["O", "2i", 0.0461, 0.0427, 0.8702], ["O", "2i", 0.0598, 0.5562, 0.3781], ["O", "2i", 0.0687, 0.5327, 0.881], ["O", "2i", 0.4231, 0.6312, 0.6524], ["O", "2i", 0.4411, 0.1368, 0.5934], ["O", "2i", 0.4409, 0.6567, 0.1605], ["O", "2i", 0.4441, 0.1448, 0.0863]], "relaxed_in": "r²SCAN", "starting_structure": "an ordered model of a disordered alloy, made by putting other elements into a structure from the Materials Project or the Crystallography Open Database and relaxing it with the learned potential PET-OMat"}, "ground_state": {"method": "r²SCAN", "program": "dft", "energy_above_hull_meV_per_atom": 50, "magnetic_order": "none"}, "notes_on_the_results": {"on_the_method": {"known_error": "We have no test on bands as narrow as its electrons', whose masses depend strongly on the functional, and whose real carriers often hop as small polarons, while in our tests the holes' masses of nine semiconductors were 13% off HSE06's."}}, "run_times": {"this_property": ["r²SCAN single point with band energies, 5 runs (24 atoms, 40 k-points): from 12 s (bands at 122 k-points) to 25 s (bands at 320 k-points) on 16 vCPUs, summing to 98 s.", "r²SCAN single point with band energies (24 atoms, 40 k-points, bands at 1 k-point): 15 s on 4 vCPUs (Intel Xeon).", "BoltzTraP2, band interpolation and Boltzmann transport (24 atoms, 10 bands, 659 irreducible k-points): 17 s on 4 vCPUs (AMD EPYC).", "Together these used 28 vCPU-minutes."]}}